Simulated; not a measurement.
{"formula": "SbO2", "space_group": "C2/c", "property": "Seebeck coefficient against doping and temperature", "of": {"carriers": "holes"}, "method": {"name": "Boltzmann equation at a constant relaxation time, on r²SCAN's bands with spin–orbit coupling", "program": "The DFT code and BoltzTraP2 26.3.1"}, "notes": ["BoltzTraP2 interpolated the bands from 280 k-points that symmetry leaves distinct, and misses further points near the edges by about 1 meV.", "Each mass is that of one parabolic band with as many holes and the same conductivity or Seebeck coefficient.", "The values without an axis are for grains of all orientations side by side. In so low a symmetry the axes are the conductivity's principal ones, which are found anew at each doping and temperature.", "While one sign of carrier conducts, the coefficient depends on how the relaxation time changes with energy, and not on its length. The second set of values has scattering in proportion to the density of states, which in doped crystals missed measurements by more, nearly always falling short, and sometimes had the wrong sign.", "Doping only moves the Fermi level in the static crystal's bands, which is crude at 10²¹ per cm³. Phonon drag and polarons are left out, and whether the crystal can be so doped or so heated isn't calculated.", "The remaining notes are on the crystal's structure and ground state.", "The gap in r²SCAN is typically 20 to 30% too narrow, by our tests."], "caution": "Some of these results are doubtful; see the notes after them.", "structure": {"cell": {"a": 12.127, "b": 4.864, "c": 5.406, "beta": 104.21}, "sites": [["Sb", "4c", 0.25, 0.25, 0], ["Sb", "4e", 0, 0.2124, 0.25], ["O", "8f", 0.0938, 0.0876, 0.9657], ["O", "8f", 0.1924, 0.4483, 0.6761]], "relaxed_in": "r²SCAN", "starting_structure": "a measured one from the Crystallography Open Database"}, "values": {"net_doping_per_cm3": [1e+18, 1e+19, 1e+20, 1e+21], "seebeck_coefficient_microvolt_per_K": {"300 K": [640, 442, 246, 87], "600 K": [731, 533, 336, 155], "900 K": [779, 580, 383, 191]}, "seebeck_coefficient_with_scattering_by_density_of_states_microvolt_per_K": {"300 K": [600, 402, 206, 20], "600 K": [675, 477, 280, 98], "900 K": [731, 532, 335, 149]}, "seebeck_coefficient_by_axis_microvolt_per_K": {"best conducting": {"300 K": [638, 440, 244, 85], "600 K": [726, 528, 331, 149], "900 K": [772, 574, 376, 184]}, "second": {"300 K": [656, 458, 264, 108], "600 K": [758, 559, 362, 177], "900 K": [800, 601, 403, 207]}, "third": {"300 K": [630, 431, 233, 59], "600 K": [721, 523, 327, 156], "900 K": [788, 590, 394, 210]}}, "conductivity_over_relaxation_time_1e18_per_ohm_m_s": {"300 K": [0.015, 0.15, 1.5, 12], "600 K": [0.011, 0.11, 1.1, 9.2], "900 K": [0.0086, 0.086, 0.85, 7.6]}, "conductivity_over_relaxation_time_by_axis_1e18_per_ohm_m_s": {"best conducting": {"300 K": [0.034, 0.34, 3.4, 26], "600 K": [0.025, 0.25, 2.4, 20], "900 K": [0.019, 0.19, 1.8, 16]}, "second": {"300 K": [0.0065, 0.065, 0.64, 6.0], "600 K": [0.0058, 0.058, 0.57, 5.3], "900 K": [0.005, 0.05, 0.5, 4.6]}, "third": {"300 K": [0.0045, 0.044, 0.43, 2.7], "600 K": [0.0029, 0.029, 0.28, 2.2], "900 K": [0.0023, 0.023, 0.22, 2.0]}}, "fermi_level_below_the_valence_band_top_eV": {"300 K": [-0.13, -0.07, -0.01, 0.09], "600 K": [-0.33, -0.21, -0.09, 0.06], "900 K": [-0.54, -0.37, -0.19, 0.01]}, "conductivity_mass_in_electron_masses": {"300 K": [1.9, 1.9, 1.9, 2.4], "600 K": [2.5, 2.5, 2.6, 3.1], "900 K": [3.3, 3.3, 3.3, 3.7]}, "seebeck_mass_in_electron_masses": {"300 K": [3.1, 3.1, 3.1, 3.1], "600 K": [3.1, 3.1, 3.1, 3.2], "900 K": [3.0, 3.0, 3.0, 3.0]}, "highest_power_factor_over_relaxation_time_1e10_W_per_m_K2_s": {"300 K": 11, "600 K": 22, "900 K": 28}, "doping_at_that_power_factor_per_cm3": {"300 K": 3e+20, "600 K": 9e+20, "900 K": 1e+21}, "seebeck_coefficient_at_that_power_factor_microvolt_per_K": {"300 K": 161, "600 K": 166, "900 K": 191}, "gap_of_these_bands_eV": 2.81}, "ground_state": {"method": "r²SCAN", "program": "dft", "energy_above_hull_meV_per_atom": 0, "magnetic_order": "none"}, "notes_on_the_results": {"notes": ["The bands have a gap of 2.81 eV, against a gap of 2.82 eV without spin–orbit coupling.", "Within 0.3 eV of their top, the valence bands have maxima at Γ (one valley).", "The highest power factor is sought among the dopings of 10¹⁷ to 10²¹ per cm³ that give the coefficient the carriers' own sign, and leave the Fermi level within 0.5 eV of the gap. At 900 K it is still rising at one of those limits."], "on_the_method": {"known_error": "In our only tests with gaps over 1 eV in r²SCAN, on three oxides and TiCoSb, whose gaps reach 2.2 eV, it fell short of all 14 measured coefficients, typically by a third."}}, "run_times": {"this_property": ["r²SCAN+SOC single point with band energies, 3 runs (12 atoms, 60 k-points): from 12 s (bands at 72 k-points) to 22 s (bands at 159 k-points) on 16 vCPUs (AMD EPYC), summing to 53 s.", "BoltzTraP2, band interpolation and Boltzmann transport (12 atoms, 7 bands, 280 irreducible k-points): 8 s on 4 vCPUs (AMD EPYC).", "BoltzTraP2, band interpolation and search for valleys (12 atoms, 7 bands, 280 irreducible k-points): 4 s on 4 vCPUs (AMD EPYC).", "Together these used 15 vCPU-minutes."]}}